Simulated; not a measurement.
{"formula": "Ba8Sb4H2O", "space_group": "I4/mmm", "property": "Bader charges", "method": {"name": "r²SCAN+rVV10, with Bader's analysis of the density", "program": "our DFT code", "known_error": "In our tests on over 100 crystals, our DFT code's and VASP's mean charges of an element differed by 0.01 e in the median, and by about 0.3 e at most, in perchlorates, where our DFT code's match a calculation with all the electrons."}, "notes": ["Sites are numbered by element in the order of the structure's list, and are given only where an element's atoms differ by 0.05 e or more.", "A Bader charge is not an oxidation state: in a salt it's usually smaller, and in an alloy it also counts how the atoms share the space.", "Our own script averages the atoms' charges, and gives any maximum of the density on a bond between two like atoms of a non-metal or metalloid to those atoms.", "The values leave out spin–orbit coupling.", "The remaining notes are on the crystal's structure and ground state.", "Without spin–orbit coupling, a narrow gap in r²SCAN+rVV10 of a compound of Sb, Te, Hg or Tl can be too wide as well as too narrow.", "With spin–orbit coupling a gap in r²SCAN+rVV10 is usually too narrow, so it needn't be nearer the real one than the gap without."], "structure": {"cell": {"a": 5.182, "c": 37.761}, "sites": [["Ba", "4c", 0, 0.5, 0], ["Ba", "4d", 0, 0.5, 0.25], ["Ba", "4e", 0, 0, 0.0846], ["Ba", "4e", 0, 0, 0.3407], ["Sb", "4e", 0, 0, 0.1798], ["Sb", "4e", 0, 0, 0.433], ["O", "2a", 0, 0, 0], ["H", "4e", 0, 0, 0.2711]], "relaxed_in": "r²SCAN+rVV10", "starting_structure": "a calculated one from the Materials Project"}, "values": {"mean_charges_e": {"Ba": 1.31, "Sb": -1.88, "O": -1.48, "H": -0.73}, "charges_of_unlike_sites_e": {"Ba1": 1.3, "Ba2": 1.27, "Ba3": 1.34, "Ba4": 1.33}, "mean_basin_volumes_Å3": {"Ba": 29.4, "Sb": 58.0, "O": 17.0, "H": 11.2}}, "ground_state": {"method": "r²SCAN+rVV10", "program": "our DFT code", "energy_above_hull_meV_per_atom": 6, "magnetic_order": "none"}, "run_times": {"this_property": ["Our DFT code, r²SCAN+rVV10 single point with Bader charges (15 atoms, 81 k-points): 42 s on 4 vCPUs (AMD EPYC)."]}}